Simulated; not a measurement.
{"material": "amorphous ErPrO₃ on AlGaAs₂", "family": "amorphous insulators on silicon, germanium and other cubic channels", "design": {"channel": "AlGaAs2", "host": "Pr", "guest": "Er", "share": 0.5, "nitrogen": 0}, "what": "one cell of amorphous ErPrO₃", "formula": "Er19Pr19O57", "method": "Quenched from the melt with the learned potential PET-MAD, which also gave the vibrations, and relaxed with its cell in r²SCAN (our DFT code). The gap with vibrations is from one snapshot, so its difference from the gap at rest is noisy. A gap is at Γ. It passes over one filled level for every 20 anions, and up to as many empty ones that are spread over fewer than ten atoms. The optical permittivity is from r²SCAN in VASP.", "check_against_measurements": {"summary": "This method failed its check, against internal photoemission from one group on 12 channels and photoemission from seven groups on silicon. Between channels, a change in the insulator's conduction edge over the channel's valence edge was 0.68 eV off (root mean square), where 0.5 was allowed and predicting no change gives 0.70. A change of insulator was 0.69 eV off for electrons, against 0.64, and 0.87 for holes, against 0.92. Without silica, both were about twice as far off as predicting no change. Against internal photoemission, the conduction edges of insulators other than silica lay 0.5 eV too low on silicon, on average, and 0.5 eV too high on germanium. Barriers for holes were 0.7 eV too high on average, and Al₂O₃'s and HfO₂'s on silicon 0.9 to 2.3 eV too high. Nine of the alloy channels weren't compared, SiGe among them. The channel's gap, which the barrier for electrons subtracts, is unchecked, as are the density, the permittivity and the bonds.", "properties": {}}, "known_limit": "Where our DFT code holds a lanthanide's 4f shell in the core, it uses pslibrary's PAW files with an added f projector. That projector was set by agreement with VASP, so a repeat in VASP isn't wholly independent.", "caveats": ["The learned potential treated Er as Y. DFT has Er with its 4f shell in the core, so the edges leave out any 4f levels.", "The learned potential treated Pr as La. DFT has Pr with its 4f shell in the core, so the edges leave out any 4f levels.", "By our own rule, a cell is partly crystallised if its cations' strongest Bragg peak is over half a perfect crystal's. Glassy ones have 0.15 to 0.4 of it, and some lie between.", "The hybrid's gaps of these glasses can miss those of real films by about 2 eV either way. Silica's is 9.9 eV against a measured 8.9 (Afanas'ev and Stesmans, 2000)."], "quench_ps": 14.1, "partly_crystallised": false, "density_g_cm3": 7.116, "optical_permittivity_zz": 3.853, "gap_ev": {"r2scan": 3.684, "hse06": 4.648, "dielectric_dependent_pbe0": 5.463, "dielectric_dependent_pbe0_with_vibrations": 5.195}, "cations": {"Er": {"anions_around": 5.737, "median_bond_angstrom": 2.221}, "Pr": {"anions_around": 6.105, "median_bond_angstrom": 2.438}}, "largest_force_left_ev_angstrom": 0.034, "structure_from_learned_potential": {"lattice_angstrom": [[11.769, 0.0, 0.0], [0.0, 11.769, 0.0], [0.0, 0.0, 11.769]], "sites_fractional": [["Pr", 0.3678, 0.8096, 0.1621], ["Er", 0.6714, 0.3463, 0.2973], ["O", 0.3445, 0.006, 0.9834], ["Er", 0.7742, 0.2325, 0.0379], ["O", 0.7361, 0.9699, 0.4691], ["O", 0.2138, 0.7887, 0.3099], ["O", 0.9894, 0.8709, 0.5268], ["Er", 0.7514, 0.8871, 0.0709], ["O", 0.1458, 0.305, 0.9444], ["Pr", 0.6156, 0.0527, 0.3344], ["O", 0.2554, 0.3679, 0.3598], ["O", 0.6861, 0.2196, 0.4376], ["Er", 0.8932, 0.6664, 0.9476], ["O", 0.5923, 0.482, 0.8432], ["O", 0.7094, 0.2302, 0.6778], ["O", 0.2322, 0.0767, 0.7489], ["O", 0.1447, 0.1575, 0.2137], ["O", 0.9957, 0.6442, 0.605], ["O", 0.0814, 0.0434, 0.9954], ["Pr", 0.8883, 0.8007, 0.6942], ["Er", 0.1147, 0.7267, 0.4743], ["O", 0.2398, 0.844, 0.5629], ["Pr", 0.3362, 0.4311, 0.528], ["O", 0.1807, 0.3409, 0.6128], ["Pr", 0.434, 0.3738, 0.8614], ["O", 0.3759, 0.2629, 0.0675], ["Pr", 0.3443, 0.443, 0.1942], ["O", 0.8435, 0.1823, 0.8681], ["O", 0.435, 0.6305, 0.2327], ["Pr", 0.1218, 0.2219, 0.4097], ["Er", 0.6687, 0.1031, 0.8057], ["Pr", 0.8461, 0.835, 0.3675], ["Pr", 0.0945, 0.2374, 0.7531], ["Pr", 0.8555, 0.5521, 0.4936], ["O", 0.9836, 0.666, 0.3504], ["O", 0.3099, 0.5231, 0.7777], ["O", 0.197, 0.7928, 0.0471], ["Er", 0.3627, 0.7125, 0.6419], ["O", 0.9668, 0.387, 0.724], ["O", 0.4092, 0.4964, 0.0071], ["O", 0.8341, 0.4281, 0.336], ["Er", 0.1945, 0.9242, 0.8971], ["Er", 0.8163, 0.5681, 0.2099], ["Pr", 0.5833, 0.5893, 0.0239], ["O", 0.9577, 0.8613, 0.1976], ["O", 0.8697, 0.8447, 0.9221], ["O", 0.2332, 0.6017, 0.5528], ["Er", 0.4707, 0.8817, 0.8722], ["O", 0.7407, 0.6572, 0.3557], ["O", 0.2429, 0.0866, 0.496], ["O", 0.6512, 0.1976, 0.1849], ["O", 0.5092, 0.0206, 0.7403], ["O", 0.6171, 0.9719, 0.9639], ["Pr", 0.6052, 0.8959, 0.5977], ["Pr", 0.5006, 0.1131, 0.0694], ["Pr", 0.8374, 0.1216, 0.5396], ["O", 0.721, 0.4649, 0.6103], ["O", 0.7382, 0.7274, 0.5851], ["O", 0.4857, 0.5709, 0.584], ["O", 0.9484, 0.1066, 0.3576], ["O", 0.7843, 0.9806, 0.7162], ["Er", 0.6042, 0.3292, 0.5639], ["Pr", 0.7932, 0.386, 0.7986], ["Er", 0.9933, 0.0427, 0.189], ["Er", 0.2164, 0.1672, 0.0469], ["Pr", 0.338, 0.9325, 0.4105], ["O", 0.4436, 0.9832, 0.2354], ["O", 0.0238, 0.1425, 0.5963], ["O", 0.6131, 0.2302, 0.9368], ["O", 0.4583, 0.7461, 0.0026], ["O", 0.532, 0.7649, 0.7389], ["O", 0.3038, 0.7964, 0.8115], ["O", 0.4864, 0.0366, 0.4989], ["O", 0.965, 0.5975, 0.107], ["Er", 0.0834, 0.7175, 0.1891], ["Er", 0.9263, 0.018, 0.8926], ["Er", 0.1205, 0.9812, 0.6139], ["Pr", 0.2747, 0.6322, 0.941], ["O", 0.8658, 0.3935, 0.0061], ["O", 0.0669, 0.5809, 0.8931], ["O", 0.8482, 0.0596, 0.0708], ["O", 0.1926, 0.5361, 0.1184], ["O", 0.7491, 0.6942, 0.0708], ["O", 0.4424, 0.29, 0.6545], ["Er", 0.0499, 0.4482, 0.0228], ["Er", 0.3807, 0.1158, 0.6373], ["O", 0.0448, 0.924, 0.7764], ["Er", 0.6346, 0.6099, 0.7028], ["O", 0.7036, 0.9042, 0.2445], ["Pr", 0.5471, 0.6289, 0.3945], ["Pr", 0.1119, 0.5215, 0.704], ["O", 0.6548, 0.4807, 0.1692], ["O", 0.8008, 0.6121, 0.8028], ["O", 0.5304, 0.4156, 0.4009], ["O", 0.4662, 0.7919, 0.4877]]}, "structure_after_r2scan": {"lattice_angstrom": [[11.636, -0.069, 0.063], [-0.069, 11.52, 0.031], [0.063, 0.031, 11.782]], "sites_fractional": [["Pr", 0.3654, 0.8128, 0.1638], ["Er", 0.6683, 0.347, 0.2953], ["O", 0.3449, 0.0182, 0.9816], ["Er", 0.7814, 0.2304, 0.035], ["O", 0.7387, 0.969, 0.4718], ["O", 0.2129, 0.7934, 0.3121], ["O", 0.9936, 0.8733, 0.5296], ["Er", 0.7491, 0.8834, 0.0682], ["O", 0.1586, 0.3162, 0.9466], ["Pr", 0.622, 0.0531, 0.3365], ["O", 0.2403, 0.3608, 0.365], ["O", 0.6958, 0.2228, 0.4367], ["Er", 0.8869, 0.6598, 0.9504], ["O", 0.5823, 0.4792, 0.8348], ["O", 0.709, 0.227, 0.6775], ["O", 0.2349, 0.0739, 0.7492], ["O", 0.1427, 0.1468, 0.2037], ["O", 0.9955, 0.644, 0.6033], ["O", 0.08, 0.0572, 0.9804], ["Pr", 0.8897, 0.7962, 0.697], ["Er", 0.1171, 0.7264, 0.4765], ["O", 0.2403, 0.8404, 0.5693], ["Pr", 0.3338, 0.4241, 0.5263], ["O", 0.2209, 0.3507, 0.6805], ["Pr", 0.399, 0.3927, 0.8303], ["O", 0.3744, 0.2608, 0.0999], ["Pr", 0.3385, 0.4432, 0.1976], ["O", 0.8508, 0.183, 0.8624], ["O", 0.4286, 0.6309, 0.2388], ["Pr", 0.1217, 0.1956, 0.394], ["Er", 0.6695, 0.1016, 0.8087], ["Pr", 0.86, 0.8511, 0.364], ["Pr", 0.0903, 0.2315, 0.7664], ["Pr", 0.8507, 0.5635, 0.489], ["O", 0.9852, 0.6735, 0.3527], ["O", 0.3096, 0.5588, 0.7744], ["O", 0.1946, 0.8054, 0.0516], ["Er", 0.3606, 0.7067, 0.6497], ["O", 0.9705, 0.3823, 0.716], ["O", 0.3927, 0.4918, 0.0026], ["O", 0.8244, 0.4373, 0.3319], ["Er", 0.1965, 0.9335, 0.8928], ["Er", 0.8032, 0.5787, 0.2099], ["Pr", 0.5743, 0.5772, 0.0148], ["O", 0.9545, 0.853, 0.1812], ["O", 0.8677, 0.8379, 0.9162], ["O", 0.2318, 0.5958, 0.5505], ["Er", 0.4719, 0.8798, 0.8727], ["O", 0.738, 0.6707, 0.355], ["O", 0.2498, 0.0837, 0.4972], ["O", 0.6603, 0.1965, 0.1856], ["O", 0.5119, 0.02, 0.7419], ["O", 0.6181, 0.9691, 0.9623], ["Pr", 0.6059, 0.8942, 0.6003], ["Pr", 0.5057, 0.1178, 0.0722], ["Pr", 0.8371, 0.1201, 0.5496], ["O", 0.7212, 0.4646, 0.6085], ["O", 0.7377, 0.725, 0.5873], ["O", 0.4837, 0.5612, 0.5876], ["O", 0.9487, 0.0753, 0.3436], ["O", 0.7877, 0.983, 0.7167], ["Er", 0.6085, 0.3276, 0.5612], ["Pr", 0.7922, 0.3845, 0.7948], ["Er", 0.9946, 0.0328, 0.1708], ["Er", 0.2232, 0.1703, 0.0447], ["Pr", 0.3448, 0.9268, 0.4165], ["O", 0.4485, 0.9825, 0.2383], ["O", 0.0315, 0.1473, 0.5869], ["O", 0.6267, 0.2266, 0.9406], ["O", 0.456, 0.7437, 0.0026], ["O", 0.5313, 0.7609, 0.7426], ["O", 0.305, 0.8055, 0.8136], ["O", 0.4919, 0.0374, 0.502], ["O", 0.9578, 0.5957, 0.1105], ["Er", 0.0828, 0.7133, 0.1913], ["Er", 0.9233, 0.0133, 0.8866], ["Er", 0.1235, 0.9819, 0.6145], ["Pr", 0.27, 0.6428, 0.9493], ["O", 0.8682, 0.3953, 0.9963], ["O", 0.0663, 0.5839, 0.8984], ["O", 0.849, 0.0543, 0.0603], ["O", 0.1841, 0.5455, 0.1262], ["O", 0.7402, 0.6908, 0.0642], ["O", 0.448, 0.2865, 0.6479], ["Er", 0.0492, 0.452, 0.0268], ["Er", 0.3849, 0.1127, 0.6389], ["O", 0.0458, 0.9255, 0.7745], ["Er", 0.6325, 0.6063, 0.7012], ["O", 0.7105, 0.9099, 0.2392], ["Pr", 0.5456, 0.6254, 0.3955], ["Pr", 0.1099, 0.525, 0.7104], ["O", 0.6459, 0.4823, 0.1709], ["O", 0.7997, 0.6074, 0.8027], ["O", 0.5245, 0.4099, 0.4008], ["O", 0.4688, 0.7864, 0.4925]]}, "run_times": ["r²SCAN and HSE06 on the channel's crystal in our DFT code (8 atoms): 41 s on 16 vCPUs (AMD EPYC).", "melt, quench and vibrations of the glass with PET-MAD, 6 runs (95 atoms): 761 to 2,011 s each on 4 vCPUs (AMD EPYC, Intel Xeon).", "r²SCAN relaxation of the glass in our DFT code, 6 runs (95 atoms): 134 to 705 s each on 16 vCPUs (AMD EPYC, Intel Xeon).", "levels of the glass in our DFT code, once with HSE06 and twice with dielectric-dependent PBE0, 6 runs (95 atoms): 256 to 646 s each on 16 vCPUs (AMD EPYC, Intel Xeon).", "melt and quench of the insulator on the channel with PET-MAD, 10 runs (220 atoms): 600 to 1,286 s each on 16 vCPUs (AMD EPYC, Intel Xeon).", "r²SCAN relaxation of the stack in our DFT code, 10 runs (220 atoms): 329 to 765 s each on 16 vCPUs (AMD EPYC, Intel Xeon)."]}